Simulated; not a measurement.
{"formula": "MgTiRh2", "space_group": "P4/mmm", "property": "Bader charges", "method": {"name": "r²SCAN, with Bader's analysis of the density", "program": "our DFT code", "known_error": "In our tests on over 100 crystals, our DFT code's and VASP's mean charges of an element differed by 0.01 e in the median, and by about 0.3 e at most, in perchlorates, where our DFT code's match a calculation with all the electrons."}, "notes": ["A Bader charge is not an oxidation state: in a salt it's usually smaller, and in an alloy it also counts how the atoms share the space.", "Our own script averages the atoms' charges, and gives any maximum of the density on a bond between two like atoms of a non-metal or metalloid to those atoms.", "Electrons between the atoms, as in an electride, count as an atom's unless the density has a maximum there."], "structure": {"cell": {"a": 3.089, "c": 6.175}, "sites": [["Mg", "1a", 0, 0, 0], ["Ti", "1b", 0, 0, 0.5], ["Rh", "2h", 0.5, 0.5, 0.2647]], "relaxed_in": "r²SCAN", "starting_structure": "a calculated one from the Open Quantum Materials Database"}, "values": {"mean_charges_e": {"Mg": 1.58, "Ti": 1.53, "Rh": -1.56}, "mean_basin_volumes_Å3": {"Mg": 5.2, "Ti": 9.0, "Rh": 22.3}}, "ground_state": {"method": "r²SCAN", "program": "our DFT code", "energy_above_hull_meV_per_atom": 0, "magnetic_order": "none"}, "notes_on_the_results": {"notes": ["The remaining notes are on the crystal's structure and ground state.", "An estimate puts this formula's other structure higher. It rests on a stored DFT result in our DFT code's r²SCAN+rVV10, shifted by a fit to the scale of our DFT code's r²SCAN. Only the shift depends on a structure that a learned potential relaxed."]}, "run_times": {"this_property": ["Our DFT code, r²SCAN single point with Bader charges (4 atoms, 3,584 k-points): 17 s on 4 vCPUs (AMD EPYC)."]}}